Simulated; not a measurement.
{"formula": "HoAu2", "space_group": "I4/mmm", "property": "relaxed structure and ground state", "method": {"name": "r²SCAN+rVV10", "program": "our DFT code", "spin_orbit_shift_from": {"band gap": "r²SCAN+SOC in VASP"}, "in_general": "The crystal is relaxed with density functional theory in our DFT code, a plane-wave PAW code, using r²SCAN+rVV10, with spin. That is r²SCAN, a meta-GGA functional, with the nonlocal rVV10 term for dispersion forces. DFT starts from a learned potential's guess (PET-MAD or PET-OMat) where that lies near the starting structure, and from the starting structure too where the guess goes far. A few collinear magnetic orders are tried wherever a moment survives, and the relaxation keeps the starting symmetry unless such an order lowers it. All this is at 0 K, for perfectly ordered crystals, without zero-point energy, spin–orbit coupling or a Hubbard U.", "caveats": ["Holding 4f in the core leaves false steps in formation energy. Beyond La's own error against measurement, our sesquioxides in plain r²SCAN are bound too weakly by 0.4 eV for each Pr, 0.25 for Nd and 0.1 for Sm, and too strongly by up to 0.1 for Tb to Er and 0.2 for Tm.", "The steps are smaller in alloys. The energy above competing phases mostly cancels these steps. A frozen 4f shell overstates the lanthanides' contraction. In our r²SCAN tests against measured cells, insulators' volumes were typically 2% too large with Pr or Nd and 1 to 2% too small with Dy to Tm, against 0.5% too large with Y, La or Lu.", "Our PAW files hold the 4f electrons of Ho in the core, as those of a trivalent ion, so its 4f moments and levels are left out unless a method treats that shell by name."]}, "notes": ["Ho is calculated as trivalent, with its 4f electrons held in the core, so their moment and levels are left out. Its PAW file is pslibrary's, regenerated by Quantum ESPRESSO 7.5's atomic code with an added f projector that was set by agreement with VASP.", "Holding 4f in the core leaves false steps in formation energy. Beyond La's own error against measurement, our sesquioxides in plain r²SCAN are bound too weakly by 0.4 eV for each Pr, 0.25 for Nd and 0.1 for Sm, and too strongly by up to 0.1 for Tb to Er and 0.2 for Tm. Gd's and Lu's, with 4f in the valence, are 0.15 and 0.2 too weak on that scale. The steps are smaller in alloys. The energy above competing phases mostly cancels these steps. A frozen 4f shell overstates the lanthanides' contraction. In our r²SCAN tests against measured cells, insulators' volumes were typically 2% too large with Pr or Nd and 1 to 2% too small with Dy to Tm, against 0.5% too large with Y, La or Lu."], "values": {"volume_Å3_per_atom": 20.08, "density_g_per_cm3": 15.41, "band_gap_eV": 0.0, "band_gap_with_spin_orbit_eV": 0.0, "magnetic_order_without_4f_moments": "none"}, "structure": {"cell": {"a": 3.674, "c": 8.923}, "sites": [["Ho", "2a", 0, 0, 0], ["Au", "4e", 0, 0, 0.3348]], "relaxed_in": "r²SCAN+rVV10", "starting_structure": "a measured one from the Crystallography Open Database", "before_relaxation": {"space_group": "I4/mmm", "cell": {"a": 3.677, "c": 8.94}, "sites": [["Ho", "2a", 0, 0, 0], ["Au", "4e", 0, 0, 0.333]]}}, "measured": ["Measured at an unlisted temperature: a = 3.677 Å and c = 8.940 Å (Atoji, The Journal of Chemical Physics, 1972; COD 1510419). The relaxed volume is 0.3% smaller. In the measured cell, the relaxed fractional coordinates put every atom within 0.02 Å of its measured place."], "notes_on_the_results": {"notes": ["Relaxed HoAu₂: space group I4/mmm, 3 atoms in the primitive cell, 20.08 Å³ per atom, 15.41 g/cm³", "Neighbours: Ho has 10 Au at 2.99 Å and 4 Ho at 3.67 Å. Au has 5 Au (1 at 2.95 and 4 at 3.01 Å) and 5 Ho at 2.99 Å.", "Formation energy: −0.960 eV per atom, from hcp Ho (space group P6_3/mmc) and fcc Au (space group Fm-3m).", "Magnetism: no moments. No lower state came from starting with parallel spins. Ho's 4f moment is left out, since its 4f electrons are held in the core.", "Band gap (r²SCAN+rVV10): none, so it is a metal. The density of states at the Fermi level, averaged over about 0.1 eV, is 0.32 per eV per atom.", "In VASP's r²SCAN it is a metal with spin–orbit coupling and without it. The coupling raises the density of states at the Fermi level by 0.01 per eV per atom, which would take the value in our DFT code's r²SCAN+rVV10 to 0.33.", "In VASP's r²SCAN the coupling raises the formation energy by 0.004 eV per atom, which would take the value in our DFT code's r²SCAN+rVV10 to −0.956."]}, "run_times": {"this_calculation": ["Our DFT code, r²SCAN+rVV10 single point, 4 runs (3 atoms): from 4 s (512 k-points, spin-polarised, light settings) to 5 s (147 k-points, spin-polarised) on 4 vCPUs (AMD EPYC), summing to 17 s.", "Our DFT code, r²SCAN+rVV10 relaxation (3 atoms, 600 k-points, 5 steps): 6 s on 4 vCPUs (AMD EPYC).", "Our DFT code, r²SCAN+rVV10 relaxation (3 atoms, 3,888 k-points, 4 steps): 10 s on 16 vCPUs (Intel Xeon).", "Our DFT code, r²SCAN+rVV10 single point with band energies (3 atoms, 864 k-points, bands at 336 k-points): 7 s on 4 vCPUs (AMD EPYC)."]}}